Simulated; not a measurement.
{"formula": "CrPaAsO6", "space_group": "P-31c", "property": "band gap", "method": {"name": "HSE06, without phonons or spin–orbit coupling", "program": "dft", "known_error": "In our tests HSE06 left no gap in two magnets that are measured to have one of about 1 eV or more."}, "notes": ["The calculation keeps the crystal's symmetry, so it could miss a gap that needs orbitals or charges to order, or atoms to pair.", "The remaining notes are on the crystal's structure and ground state.", "Few compounds of Pa have been made, so a missing competing phase is likelier than usual.", "r²SCAN+U can choose the wrong magnetic order, or give one to a crystal that really has none."], "caution": "The crystal's structure or ground state is in some doubt; see the notes after the results.", "values": {"band_gap_eV": 0.0, "sizes_of_the_largest_moments_within_atomic_spheres_μB": {"Cr": 2.34, "As": 0.17}}, "structure": {"cell": {"a": 5.254, "c": 8.707}, "sites": [["Cr", "2c", "1/3", "2/3", 0.25], ["Pa", "2d", "2/3", "1/3", 0.25], ["As", "2b", 0, 0, 0], ["O", "12i", 0.0263, 0.337, 0.1246]], "relaxed_in": "r²SCAN+U (U = 1 eV on Cr)", "starting_structure": "a calculated one from the Alexandria database"}, "ground_state": {"method": "r²SCAN+U", "program": "dft", "energy_above_hull_meV_per_atom": 339, "band_gap_eV": 0.0, "band_gap_with_spin_orbit_eV": 0.0, "magnetic_order": "ferromagnetic"}, "notes_on_the_results": {"notes": ["It isn't counted as a half-metal in HSE06: the majority spin has a gap of 1.91 eV, but the Fermi level lies at or beyond its upper edge.", "The remaining notes are on the crystal's structure and ground state.", "The crystal comes out as a metal with its U, which suits insulators: a U favours moments, and an order of charges or orbitals that would open a gap can be missed."]}, "run_times": {"this_property": ["HSE06 single point with band energies, 4 runs (18 atoms, 75 k-points, bands at 13 k-points, spin-polarised): 7.9 to 12 min each on 16 vCPUs (Intel Xeon), summing to 40 min.", "PBEsol+U single point, 7 runs (18 atoms, 18 k-points, spin-polarised): 14 to 38 s each on 4 vCPUs (Intel Xeon), summing to 2.9 min.", "PBEsol+U search for the lowest filling of the orbitals (18 atoms, 18 k-points, spin-polarised, light settings): 42 s on 4 vCPUs (Intel Xeon).", "Together these used 11 vCPU-hours."]}}